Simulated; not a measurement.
{"formula": "GaSe", "space_group": "P6_3/mmc", "property": "point defect", "of": {"defect": "As on Se's site"}, "method": {"name": "DD-RSH-CAM supercell at one k-point, with the atoms held where r²SCAN+rVV10 left them after a search in PBEsol, and corrected for its size", "program": "VASP 6.6.1, with our DFT code for the band gap and the permittivities, and pydefect 0.10.1 for the correction", "known_error": "Four deep acceptors' levels were 0.4 to 1.2 eV deeper than measured."}, "notes": ["Charges from +1 to −1 were calculated, in a supercell of 56 atoms whose images lie 9.9 Å apart. There, at one mean-value k-point, away from Γ, VASP relaxed seven defect structures with PBEsol, and then, with r²SCAN+rVV10, the best at each charge that the defect held. A relaxation stops, often at its first step in the second functional, once it is predicted to gain under 4 meV more in the first or 8 meV in the second, and that gain is counted. One that runs out of steps may have up to 50 meV left. The size correction (after Kumagai and Oba) uses a static permittivity of 6.0 to 10.3 by axis.", "Only the nearest neighbours are listed, so longer bonds may be left out.", "The remaining notes are on the crystal's structure and ground state.", "The gap in r²SCAN+rVV10 is typically 20 to 30% too narrow, by our tests."], "caution": "Some of these results are doubtful; see the notes after them.", "values": {"host_band_gap_eV": 2.2, "stable_charges": [0, -1], "transition_levels": [{"charges": "0/-1", "above_valence_band_eV": null, "below_conduction_band_eV": null}]}, "structure": {"cell": {"a": 3.754, "c": 16.115}, "sites": [["Ga", "4f", "1/3", "2/3", 0.1745], ["Se", "4f", "1/3", "2/3", 0.6027]], "relaxed_in": "r²SCAN+rVV10", "starting_structure": "a measured one from the Crystallography Open Database"}, "ground_state": {"method": "r²SCAN+rVV10", "program": "our DFT code", "energy_above_hull_meV_per_atom": 0, "magnetic_order": "none"}, "notes_on_the_results": {"notes": ["VASP then ran DD-RSH-CAM on three of the defect's structures and on the perfect cell, with the atoms held. Those are the states that were stable in r²SCAN or might become so, and the hybrid hasn't tested any other charge. The valence-band top is the perfect cell's highest level, moved by r²SCAN's step from its k-point to the true top, and the gap of 2.2 eV is DD-RSH-CAM's by our DFT code. DD-RSH-CAM's share of exact exchange falls from 100% at short range to 15% at long range, which is the inverse of the crystal's electronic permittivity, and is half way between at 0.4 Å.", "A carrier that is widely spread in r²SCAN isn't shown to be localised in the hybrid. In so small a cell its exchange with itself and the size correction then make its level too deep, so that isn't settled. In our tests such acceptors came out 0.15 to 0.35 eV deeper than measured.", "As the Fermi level rises through the gap, the defect's charge goes from 0 to −1. (0/−1) isn't settled, and came out 0.43 eV above the valence-band top and 1.77 eV below the conduction-band bottom. No positive state was found to be stable in the gap (though the crossing (+1/0) lies only 0.16 eV inside the valence band).", "Counting from the valence-band top, the study from r²SCAN+rVV10's energies, in HSE06's gap of 1.9 eV, has (0/−1) shallow, about 0.063 eV from the valence-band top by a hydrogen-like model.", "At a charge of −1, it has 3 Ga at 2.41 Å, where Se had 3 Ga at 2.46 Å. At a charge of 0, with one unpaired electron and 38% of the atoms' spin on one As, it has 3 Ga at 2.41 Å, where Se had 3 Ga at 2.46 Å."]}, "run_times": {"this_property": ["Our DFT code, r²SCAN DFPT permittivity and Born charges with their ground state (8 atoms, 128 k-points, 432-point k-mesh for the density and further k-points of its own for the field's response): 32 s on 16 vCPUs (AMD EPYC).", "Our DFT code, RPA@r²SCAN dielectric matrix at one q-point with its ground state (8 atoms, 4 k-points, 820 empty bands, 150 eV screening cutoff): 10 s on 16 vCPUs (AMD EPYC).", "Our DFT code, DD-RSH-CAM single point (8 atoms, 98 k-points): 36 s on 16 vCPUs (AMD EPYC).", "Our DFT code, DD-RSH-CAM's screened stand-in single point with band energies (8 atoms, 98 k-points, bands at 3 k-points): 62 s on 16 vCPUs (AMD EPYC).", "Our DFT code, r²SCAN single point, 2 runs (8 atoms): 7 s (72 k-points) and 7 s (300 k-points) on 4 vCPUs (AMD EPYC).", "Our DFT code, r²SCAN single point with band energies, 3 runs (8 atoms): from 6 s (72 k-points, bands at 8 k-points) to 11 s (72 k-points, bands at 56 k-points) on 4 vCPUs (AMD EPYC), summing to 23 s.", "Our DFT code, HSE06 single point with band energies (8 atoms, 98 k-points, bands at 3 k-points): 51 s on 16 vCPUs (AMD EPYC).", "Our DFT code, r²SCAN DFPT Γ-point phonons, permittivity and Born charges with their ground state (8 atoms, 128 k-points, 432-point k-mesh for the density and further k-points of its own for the field's response): 32 s on 16 vCPUs (AMD EPYC).", "pydefect, finite-size charge corrections, 8 runs: 2 to 4 s each on 4 vCPUs (AMD EPYC), summing to 23 s.", "Its runs, timed or not, include those on the perfect crystal, and the semilocal search for the defect's structures."]}}